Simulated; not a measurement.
{"formula": "MoFe4", "space_group": "I4/m", "property": "magnetic ground state among collinear orders", "method": {"name": "r²SCAN", "program": "dft", "known_error": "On metals of V to Ni other than oxides and halides in our tests, it told rightly whether a magnet has a net moment or is an antiferromagnet in 82 of 96, made strong magnets' net moments 14% too large on average, and gave moments to 13 of 22 that have no magnetic order. Its competing phases and elements may have used any of our builds. Put on one zero, their energies agreed within 0.13 meV per atom in nine of ten, but about one magnetic run in fifty ended in another state."}, "notes": ["The moments are spins alone, and a site's is that within a sphere whose radius is about 0.4 of its atom's shortest bond.", "The polarisation is averaged over about 0.1 eV.", "Moments that are too large can reverse the polarisation's sign, as they do in iron.", "r²SCAN puts the magnetic metals Cr, Fe and Co too low in energy beside many of their compounds, so one that has been made can seem unstable, most of all where that element is among its competing phases.", "In our tests r²SCAN made most magnetic metals' net moments too large, a few by over half. A weak moment can be several times too large, and even a large one may not be real."], "caution": "Some of these results are doubtful; see the notes after them.", "values": {"magnetic_order": "ferrimagnetic", "kind_of_order_is_decided_in_this_method": true, "net_moment_μB_per_formula_unit": 8.97, "magnetisation_T": 1.69, "site_moments_μB": {"Mo": -0.64, "Fe": 2.58}, "spin_polarisation_at_fermi_level_percent": 11, "list_of_orders": [{"order": "parallel spins on Fe with Mo opposed", "energy_meV_per_magnetic_atom": 0}, {"order": "spins opposed in none of the Fe–Fe pairs at 2.49 Å and half at 2.52 Å", "energy_meV_per_magnetic_atom": 98}, {"order": "spins opposed in 1/4 of the Fe–Fe pairs at 2.49 Å and 1/4 at 2.52 Å", "energy_meV_per_magnetic_atom": 146}, {"order": "spins opposed in half of the Fe–Fe pairs at 2.49 Å and none at 2.52 Å", "energy_meV_per_magnetic_atom": 180}, {"order": "spins opposed in all of the Fe–Fe pairs at 2.49 Å and none at 2.52 Å", "energy_meV_per_magnetic_atom": 366}]}, "structure": {"cell": {"a": 6.492, "c": 2.932}, "sites": [["Mo", "2a", 0, 0, 0], ["Fe", "8h", 0.1932, 0.3972, 0]], "relaxed_in": "r²SCAN", "starting_structure": "a calculated one from the Alexandria database"}, "ground_state": {"method": "r²SCAN", "program": "dft", "energy_above_hull_meV_per_atom": 77}, "notes_on_the_results": {"notes": ["By their coarse meshes of k-points, the list's energies can be several meV off.", "Learned potentials relaxed some other structures of this formula and put them higher, and DFT didn't calculate them, so one may still be lower.", "This is the lowest state found from 12 collinear starts. The list's distances and energies, per Fe, are from rougher runs with fewer k-points, on the structure relaxed from parallel spins. With the two compared states relaxed and with the full k-points, the best other state whose large spins aren't parallel lies 94 meV per Fe higher. The list leaves out further states, from +189 up."]}}